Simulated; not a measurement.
{"formula": "Ti3GeO8", "space_group": "C222", "property": "thermal expansion", "method": {"name": "the quasi-harmonic approximation to first order (Grüneisen's relation), by finite displacements in r²SCAN", "program": "The DFT code for the forces and stresses, with our own scripts for the phonons and their sums", "known_error": "In our test of r²SCAN on 31 insulators without moments, mostly simple and all bonded in three dimensions, the mean coefficient near 300 K was typically 9% from the measured one, and nine in ten were within 20%, while the seven whose axes were compared, all uniaxial, were typically 1 × 10⁻⁶/K off along an axis and 4 at worst, which a crystal that expands more may exceed."}, "notes": ["The phonons are frozen waves at 2 special wavevectors, in supercells of up to 48 atoms, with the crystal pulled and pushed by up to 0.8%.", "The modes and the stiffness are kept as at 0 K, so above 300 K a real crystal's coefficient usually rises further than these do.", "The full quasi-harmonic approximation, which lets the crystal soften as it swells and here, as a simplification, takes each frequency as a straight line in the strain, tends to overshoot in insulators.", "The listed modes are at the volume of 0 K, and their Grüneisen parameters are for pressure from all sides. A single mode's is less sure than a group's, above all at a low frequency.", "Left out are defects, melting and other changes of phase, and any anharmonicity beyond the modes' shift with strain.", "A mean coefficient is over the directions, and at one temperature unless a range is named. The bulk moduli are Reuss's bound. Those at 0 and 300 K are the static lattice's at those temperatures' volumes, so they have only the softening that comes from swelling. The modes are grouped by frequency, and their Grüneisen parameters are weighted by heat capacity. Those, the thermal pressures and any compliances are at the volume of 0 K with zero-point motion, and the mean coefficient is the thermal pressure over three times the modulus there.", "Wavevectors q are in the reciprocal axes of the conventional cell.", "The remaining notes are on the crystal's structure and ground state.", "The gap in r²SCAN is typically 20 to 30% too narrow, by our tests."], "caution": "Some of these results are doubtful; see the notes after them.", "structure": {"cell": {"a": 5.296, "b": 9.565, "c": 5.297}, "sites": [["Ti", "2a", 0, 0, 0], ["Ti", "4k", 0.25, 0.25, 0.7498], ["Ge", "2c", 0.5, 0, 0.5], ["O", "4g", 0, 0.2047, 0], ["O", "4h", 0, 0.301, 0.5], ["O", "8l", 0.2472, 0.4593, 0.7456]], "relaxed_in": "r²SCAN", "starting_structure": "a calculated one from the Alexandria database"}, "values": {"mean_linear_expansion_at_300_K_1e-6_per_K": 4.8, "expansion_by_axis_at_300_K_1e-6_per_K": {"a": 3.5, "b": 6.8, "c": 4.1}, "thermal_pressure_by_axis_at_300_K_MPa_per_K": {"a": 2.8, "b": 2.7, "c": 2.9}, "compliances_at_0_K_per_TPa": {"S11": 5.38, "S22": 7.0, "S33": 5.36, "S12": -2.11, "S13": -2.08, "S23": -2.08}, "mean_linear_expansion_by_temperature_1e-6_per_K": {"100 K": null, "200 K": 3.4, "300 K": 4.8, "400 K": 5.6, "500 K": 6.0, "700 K": 6.5, "1000 K": 6.8, "1300 K": 6.9}, "mean_linear_expansion_from_300_to_1000_K_1e-6_per_K": 6.2, "fully_quasi_harmonic_expansion_at_300_K_1e-6_per_K": 4.9, "mean_gruneisen_parameter_at_300_K": 1.03, "mean_frequency_by_third_of_the_modes_cm-1": {"lowest": 193, "middle": 375, "highest": 636}, "gruneisen_parameter_by_third_of_the_modes": {"lowest": 0.6, "middle": 1.4, "highest": 1.3}, "part_of_mean_expansion_by_third_of_the_modes_1e-6_per_K": {"lowest": 1.2, "middle": 2.3, "highest": 1.4}, "thermal_pressure_at_300_K_MPa_per_K": 2.8, "zero_point_swelling_percent_of_volume": 0.68, "volume_at_300_K_Å3_per_atom": 11.28, "density_at_300_K_g_per_cm3": 4.22, "static_bulk_modulus_GPa": 196, "bulk_modulus_at_0_K_GPa": 192, "bulk_modulus_at_300_K_GPa": 191, "heat_capacity_at_constant_pressure_at_300_K_J_per_K_mol_atoms": 18.3, "specific_heat_at_300_K_J_per_g_K": 0.636, "calculated_wavevectors": [{"at": "q = (0, 1/2, 1/4)", "percent_of_zone": 50.0, "modes_as_cm-1_and_gruneisen_parameter": [[87, 0.6], [97, 1.3], [147, -2.9], [159, -0.5], [171, -0.33], [180, 1.3], [191, 0.8], [204, 1.61], [219, 2.08], [232, 0.15], [241, 0.32], [293, 1.22], [304, 0.79], [309, 1.58], [325, 1.76], [349, 0.97], [358, 1.76], [366, 1.14], [376, 1.34], [380, 1.07], [427, 1.86], [436, 1.5], [460, 1.36], [469, 1.47], [486, 1.4], [503, 1.16], [516, 1.16], [525, 1.2], [570, 1.14], [591, 1.75], [640, 1.26], [669, 1.46], [736, 1.29], [789, 1.28], [806, 1.33], [819, 1.35]]}, {"at": "q = (1/2, 0, 1/4)", "percent_of_zone": 50.0, "modes_as_cm-1_and_gruneisen_parameter": [[127, 1.1], [138, 0.5], [145, 0.2], [157, 1.1], [200, -0.04], [201, -0.52], [207, 0.81], [220, 1.57], [232, 1.23], [242, 1.28], [270, 0.78], [281, 0.53], [298, 0.93], [302, 1.93], [316, 1.03], [322, 0.97], [347, 0.81], [348, 1.07], [368, 1.99], [398, 1.75], [423, 1.41], [426, 1.78], [445, 1.39], [460, 1.86], [475, 1.53], [504, 1.06], [508, 1.57], [534, 0.94], [540, 1.61], [556, 0.97], [667, 1.34], [680, 1.45], [759, 1.35], [784, 1.25], [803, 1.31], [813, 1.4]]}]}, "ground_state": {"method": "r²SCAN", "program": "dft", "energy_above_hull_meV_per_atom": 30, "magnetic_order": "none"}, "notes_on_the_results": {"notes": ["As a check, another set that samples the zone more coarsely (2 special wavevectors, in supercells of up to 48 atoms) gives a mean coefficient of 4.7 × 10⁻⁶/K and a mean Grüneisen parameter of 1.00, both at 300 K. Along an axis the two sets' coefficients differ by up to 0.3 × 10⁻⁶/K. Both sets were chosen by the learned potentials PET-OMAD and PET-MAD, which give 4.7 and 6.4 × 10⁻⁶/K for the mean coefficient at 300 K, on structures that the potentials relaxed and DFT didn't.", "At 100 K these wavevectors give a mean coefficient of 1.1 × 10⁻⁶/K, which may be far off and isn't counted as a result, since they stand poorly for the lowest modes.", "In the coarser set of wavevectors, the Grüneisen parameters of the groups of modes differ by up to 0.03, and their mean frequencies by up to 2%.", "Modes with a negative Grüneisen parameter cancel 7% of what the rest adds to the mean coefficient. In the coarser set that share is 9%.", "In DFT the crystal has no imaginary mode at the wavevectors that were calculated for these numbers, near the volume that zero-point motion gives it. It is stable throughout the zone in the learned potentials PET-OMAD, PET-MAD and PET-OMat, on structures that the potentials relaxed and DFT didn't.", "A separate calculation of its harmonic spectrum, by frozen waves, found no imaginary mode at its own wavevectors."]}, "run_times": {"this_property": ["The learned potential PET-OMAD, relaxation, and quasi-harmonic phonons in supercells (12-atom unit cell): 2.5 min on 4 vCPUs (AMD EPYC).", "The learned potential PET-MAD, relaxation, and quasi-harmonic phonons in supercells (12-atom unit cell): 3.7 min on 4 vCPUs (AMD EPYC).", "The learned potential PET-OMat, relaxation, and quasi-harmonic phonons in supercells (12-atom unit cell): 2.6 min on 4 vCPUs (AMD EPYC).", "r²SCAN single point, 28 runs (12 atoms, 180 k-points): 13 to 25 s each on 4 vCPUs (Intel Xeon), summing to 7.5 min.", "r²SCAN single point, 384 runs (48 atoms): from 20 s (30 k-points) to 2.6 min (45 k-points) on 16 vCPUs (Intel Xeon), summing to 4.6 h.", "Together these used 74 vCPU-hours."]}}